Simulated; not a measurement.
{"fragment": "BH2N(C(CH3)(NCH3))(CH3)", "formula": "BC4H11N2", "face": "Cu(111)", "about": "Part of a network of reactions for the thermal atomic layer deposition of Cu on itself. The slab was cut from the crystal at rev-vdW-DF2's lattice (a = 3.608 Å), and is 6.2 Å thick, with its lowest 50% of atoms held. In rev-vdW-DF2's tests of this slab with Cl, CO and an adatom, a finer k-mesh than the energies' moved an energy of adsorption by up to 0.02 eV (1.4%), a wider cell (where the site was the same) by 0.03 eV (2.2%), and more held layers by 0.04 eV (3.0%), where the percentages are of those energies' mean size.", "method": "Plane-wave PAW DFT. rev-vdW-DF2 made the structures and vibrations, from starts that learned potentials proposed, and r²SCAN+rVV10, optB88-vdW and RPBE are single points on those structures. optB88-vdW is close kin to rev-vdW-DF2, so their agreement shows little, and RPBE has no dispersion, so it binds large fragments too weakly. A star marks what is adsorbed. Each fragment is alone in its cell on a clean face, where a film that grows is crowded and rough. Energies are electronic, with no zero-point energy unless they say so. The slab is Cu64, with its lowest 32 atoms held, in a cell of 0.90 nm² by 25 Å, with a dipole correction. Its k-mesh is 2×2 shifted for structures and 4×4 shifted for energies, which are extrapolated from a Gaussian smearing of 0.2 eV. Each energy had a search for lower electronic states. rev-vdW-DF2's also tested for a magnet, and the other methods have spin only where it found one. Free molecules and solids were relaxed in rev-vdW-DF2 too, in cells and meshes of their own, and each method has one cutoff for them and the slab. Atoms count as bonded within 1.22 times the sum of their covalent radii plus 0.1 Å, and hollows of different stacking aren't told apart. Wavenumbers are with the slab held still, so by the reduced mass the stretch of a bond to one of its atoms is too low, by up to about half where that atom is much the lighter.", "search": "The learned potential PET-MAD relaxed 112 starts, which were made by docking it at random sites. It then tried 96 changes to the lowest. Another learned potential relaxed 144 more starts. DFT relaxed 4 of the proposed structures.", "known_errors": ["Against 9 binding energies of H, O and small molecules on Ru, Rh and Ir, derived from measurements, the mean absolute error was 0.33 eV (29% of the mean size) in rev-vdW-DF2, 0.49 (43%) in r²SCAN+rVV10, 0.33 (29%) in optB88-vdW and 0.29 (25%) in RPBE. In rev-vdW-DF2, all of them were too strong. RPBE's error is mostly that of NH₃ and two alkanes, which it binds too weakly or not at all. In rev-vdW-DF2, 7 differences between them of over 0.2 eV (0.61 on average) were 25% off, and 100% had the right sign. So rev-vdW-DF2 missed our pass mark (0.2 eV and 25%, with differences under 50% off and 85% right in sign). Trends between faces are barely tested. No measured case had a halogen, a precursor or a large ligand, or was on Mo or a compound.", "A random 75 early fragments were searched again, about three times as hard and from another seed. In rev-vdW-DF2 that found a state over 0.1 eV lower (3% of a mean formation energy) in 6 of them, by at most 0.8 eV. The larger ones among them had had about 50 to 65 starts on PET-MAD, where later ones have 112."], "adsorption_energy_eV": {"reaction": "BH2N(C(CH3)(NCH3))(CH3)(g) → BH2N(C(CH3)(NCH3))(CH3)*", "rev-vdW-DF2": -1.17, "r²SCAN+rVV10": -1.73, "optB88-vdW": -1.2, "RPBE": 0.42, "range": "2.15 eV, 190% of their mean size (0.56 eV without RPBE)", "signs": "differ, but only by RPBE's"}, "formation_energy_eV": {"reaction": "BH3(g) + 2 NH3(g) + 4 CH4(g) → BH2N(C(CH3)(NCH3))(CH3)* + 7 H2(g)", "rev-vdW-DF2": 1.92, "r²SCAN+rVV10": 2.05, "optB88-vdW": 1.89, "RPBE": 4.47, "range": "2.58 eV, 100% of their mean size (0.16 eV without RPBE)", "signs": "agree"}, "desorption": {"about": "Whole, by detailed balance with an ideal gas, assuming that every collision sticks with no barrier, on 15 sites a nm². It may react sooner. The adsorbate's atoms vibrate harmonically on a rigid slab, with imaginary modes and those under 50 cm⁻¹ raised to that, which understates the entropy of what is loosely bound.", "°C": [200, 300, 400], "rev-vdW-DF2_zero_point_change_on_adsorbing_eV": 0.01, "free_energy_of_adsorption_at_10_Pa_eV": {"rev-vdW-DF2": [0.27, 0.57, 0.86], "r²SCAN+rVV10": [-0.29, 0.01, 0.3], "optB88-vdW": [0.25, 0.54, 0.84]}, "log10_rate_constant_per_s": {"rev-vdW-DF2": [6.8, 8.9, 10.3], "r²SCAN+rVV10": [0.8, 4.0, 6.1], "optB88-vdW": [6.5, 8.6, 10.1], "range": [6.0, 4.9, 4.2]}, "unbound_at_this_structure_or_too_weakly_bound_for_a_rate_in": ["RPBE"]}, "in_rev-vdW-DF2": {"bonded": "B to 3 Cu; H to 1 Cu; N to 1 Cu", "bonds_to_the_slab_Å": {"B1–Cu(s)": [2.17, 2.23, 2.27], "H3–Cu(s)": [1.78], "N14–Cu(s)": [2.06]}, "own_bonds_Å": {"B1–H2": 1.25, "B1–H3": 1.26, "B1–N4": 1.5, "N4–C5": 1.47, "N4–C9": 1.38, "C9–C10": 1.51, "C9–N14": 1.31, "N14–C15": 1.47}, "bader_charge_e": -0.29, "bader_charges_e": {"B1": 1.43, "N4": -1.36, "C5": 0.32, "C9": 1.0, "C10": 0.01, "N14": -1.11, "C15": 0.32}, "work_function_eV": {"clean": 5.02, "with_it": 3.47}, "d_band_centre_of_the_bonded_atoms_when_clean_eV": -2.44, "largest_move_of_a_slab_atom_Å": 0.19, "wavenumbers_cm-1": "50 77 82 88 102 152 176 193 210 252 278 319 351 415 440 497 542 572 641 740 872 947 996 1002 1023 1038 1072 1092 1103 1106 1148 1201 1317 1354 1373 1405 1409 1417 1430 1440 1449 1457 1535 2091 2177 2884 2923 2943 2954 2968 2992 3000 3019 3085", "poses_and_their_eV_above_it_on_the_structures_mesh": [["B to 3 Cu; H to 1 Cu; N to 1 Cu", 0.0], ["B to 3 Cu; N to 1 Cu (×2)", 0.3]], "structure_Å": "B1 0.00 0.00 1.69; H2 1.08 -0.58 1.92; H3 0.09 1.25 1.82; N4 -1.11 -0.59 2.50; C5 -0.89 -1.90 3.11; H6 -1.78 -2.55 3.03; H7 -0.07 -2.40 2.57; H8 -0.60 -1.81 4.17; C9 -2.21 0.15 2.91; C10 -2.91 -0.33 4.15; H11 -3.75 0.31 4.41; H12 -3.32 -1.34 3.97; H13 -2.23 -0.41 5.01; N14 -2.59 1.20 2.23; C15 -3.54 2.13 2.86; H16 -4.58 1.78 2.76; H17 -3.47 3.10 2.34; H18 -3.31 2.30 3.92; Cu(s) -1.26 -0.86 -0.01; Cu(s) 1.28 -0.85 0.07; Cu(s) 0.01 1.41 0.04; Cu(s) -2.55 1.39 0.18"}, "run_times": ["a search for a fragment's poses with the learned potential PET-MAD (82 atoms): 820 s on 16 vCPUs (AMD EPYC).", "relaxations with a learned potential, and not DFT (82 atoms): 14 s on one shared H100.", "rev-vdW-DF2 relaxation of a slab, 5 runs (64 to 82 atoms): 33 to 391 s each on 16 vCPUs (AMD EPYC, Intel Xeon).", "rev-vdW-DF2 single point on a slab, with a search for lower electronic states, 3 runs (64 to 82 atoms): 22 to 353 s each on 16 vCPUs (AMD EPYC).", "r²SCAN+rVV10 single point on a slab, with a search for lower electronic states, 2 runs (64 to 82 atoms): 210 to 478 s each on 16 vCPUs (AMD EPYC, Intel Xeon).", "optB88-vdW single point on a slab, with a search for lower electronic states, 2 runs (64 to 82 atoms): 73 to 183 s each on 16 vCPUs (Intel Xeon).", "RPBE single point on a slab, with a search for lower electronic states, 2 runs (64 to 82 atoms): 50 to 70 s each on 16 vCPUs (AMD EPYC).", "rev-vdW-DF2 force constants of an adsorbate by finite differences in the DFT code, 3 runs (82 atoms): 771 to 1,123 s each on 16 vCPUs (AMD EPYC, Intel Xeon)."]}